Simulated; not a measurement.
{"formula": "LaRu4P12", "space_group": "Im-3", "property": "the elastic constants, and the bulk, shear and Young's moduli", "method": {"name": "small strains, starting from the crystal as relaxed in revTPSS", "program": "VASP 6.6.1", "run_in": "revTPSS", "as_run": ["VASP strained the relaxed crystal, in revTPSS."], "in_general": "The cell is strained slightly along each independent direction, its atoms are relaxed, and the elastic constants are read from the stresses, in the ground state's own method and magnetic order. The moduli are Hill's means for a dense polycrystal at 0 K. They say how a perfect crystal gives at first, and nothing of when it yields or breaks. Our DFT code, VASP or ABINIT gives the forces and stresses, and our own scripts fit the constants to them. Outside our DFT code they also relax the atoms, and they correct VASP's stress for its cutoff."}, "notes": ["VASP strained the relaxed crystal, in revTPSS."], "values": {"bulk_modulus_in_GPa": 173, "shear_modulus_in_GPa": 103, "Young's_modulus_in_GPa": 257}, "structure": {"cell": {"a": 8.043}, "sites": [["La", "2a", 0, 0, 0], ["Ru", "8c", 0.25, 0.25, 0.25], ["P", "24g", 0, 0.1444, 0.3583]], "relaxed_in": "revTPSS", "starting_structure": "a calculated one from the Materials Project"}, "notes_on_the_results": {"notes": ["Elastic constants in GPa (atoms relaxed under strains of about 2%): C₁₁ = 309, C₁₂ = 105, C₄₄ = 103.", "A polycrystal, by Hill's mean: bulk modulus 173 GPa, shear modulus 103 GPa, Young's modulus 257 GPa, Poisson's ratio 0.25."]}, "run_times": {"this_calculation": ["The learned potential PET-OMat, finite-difference Hessian to precondition DFT's relaxation, 2 runs (17 atoms): 12 s each on 4 vCPUs (AMD EPYC).", "VASP, revTPSS relaxation in a fixed cell for the elastic constants, 2 runs (17 atoms, 9×9×9 k-mesh): 17 min (3 steps) and 24 min (4 steps) on 32 vCPUs (AMD EPYC).", "Together these used 22 vCPU-hours."]}}